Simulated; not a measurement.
{"material": "amorphous SiO₂/largely crystalline HfO₂ with an oxide layer of Nd", "family": "dipole layers between amorphous silica and largely crystalline hafnia", "design": {"dopant": "Nd", "codopant": null, "share": 50}, "added_cations_1e14_per_cm2": {"Nd": 7.26}, "method": "Learned potentials made this structure. NEP89 quenched the two films, and PET-MAD relaxed them, and then, with every mass set to 25 u, melted the middle of the stack at 5000 K, held it at 3200 K for 4.5 ps, cooled it to 1400 K in 9 ps and then to 100 K, and relaxed it. r²SCAN in our DFT code at 500 eV (PAW, Γ point, dipole correction) then relaxed it for up to 12 steps, towards 0.12 eV/Å. Atoms tagged 0 stayed where the potentials put them, and those tagged 2 moved as one body. The undoped stacks' and crystalline oxides' values were calculated beforehand in our DFT code, with the same PAW files. A threshold shift is the vacuum step of a blank, which is the same stack with a layer of HfO₂, less this stack's. The learned potential is poor for open 4f shells, so it melted La in place of Nd, and only the DFT relaxation tells the two apart. There Nd is trivalent, with its 4f electrons held in the core, so their levels are left out of the gap.", "check_against_measurements": "This method missed its check: for six elements, differences between mean shifts were 0.32 V off, where 0.25 was allowed and predicting no change gives 0.44. That supports a large change's direction, and not its size. The other quantities are unchecked. No measured shift was compared for Nd.", "limits": "There is no silicon channel, gate metal or fixed charge, and the layer was put at the interface by hand. The potentials have no explicit long-range electrostatics. PET-MAD's energies favour large dipoles more than r²SCAN's do, so it probably exaggerates differences between layers. The slab's free faces can set its gap. The melt's height is fixed by an assumed volume for each oxide, which the added thickness mostly repeats.", "note": "This is one small glass. Its step scatters from glass to glass by 0.6 to 1.2 V, depending on the layer, so only the mean of many is a prediction. A state's shares are as our DFT code divides it among the atoms, and another division would give other shares.", "caution": "Some of these results are doubtful; see the notes after them.", "zero_of_the_shifts": "The blank only adds HfO₂ to HfO₂, which should shift nothing, yet its vacuum step lies 0.26 ± 0.05 V from that of the stack with no layer, for an unknown cause. So the zero of these shifts is unsure by about that much, and those from the blank were mostly more negative than the measured ones.", "threshold_shift_of_all_cells_V": {"mean": -0.508, "standard_error": 0.069, "cells": 127, "mean_from_the_stack_with_no_layer": -0.242}, "r2SCAN": {"vacuum_step_hafnia_less_silica_eV": -0.15, "slab_gap_eV": 3.793, "highest_filled_state_shares": {"O": 0.95, "Si": 0.0, "Hf": 0.04, "Nd": 0.0}, "lowest_empty_state_shares": {"O": 0.51, "Si": 0.02, "Hf": 0.24, "Nd": 0.23}, "threshold_shift_V": -0.953, "largest_force_left_eV_per_angstrom": 0.619, "dopants": {"Nd": {"effective_coordination_number": 5.37, "oxygen_bond_angstrom": 2.401, "share_of_its_oxygens_on_Si": 0.47, "share_of_its_oxygens_on_Hf": 0.59}}, "Si_O_Si_bridges": 41, "oxygens_on_one_Si": 14, "O_O_bonds": 0}, "structure_from_the_learned_potentials": {"cell_angstrom": [10.5, 10.5, 29.0], "elements": "O Si O Si O O Si Si O Si O Si O O O O Si O O O O Si Si O O O Si O O O O O Si O O O O Si O O O O Si O O Si Si Si O O O Si O O Si O O O O O O Si Si O O O O O Si Si Si Si O O O O O Hf O Hf O Hf O O O O Hf O O O Hf O O O Hf Hf O O O O O Hf O O O Hf O O O O O Hf Hf Hf Hf Hf Hf O O Hf O O O O Hf Hf O Hf O O Hf O Hf O O O O Hf Hf Hf O O O O Nd O O O Nd O O O O Nd O Nd O Nd O Nd Nd O Nd O", "tags": "11000111100000111010100001100110101010001001010000001100100111111111110012121112111122121221121111122122122212211212212221221212222211112212121111111111111111111111", "positions_angstrom": [[8.715, 9.774, 11.567], [6.214, 2.381, 10.995], [5.775, 4.204, 5.424], [0.482, 7.724, 6.067], [7.397, 4.171, 7.434], [4.721, 8.245, 10.007], [7.189, 10.268, 11.328], [10.149, 10.304, 10.934], [6.327, 5.976, 13.405], [7.151, 4.893, 5.987], [1.87, 5.605, 8.302], [2.647, 4.184, 8.313], [4.549, 8.046, 6.325], [10.038, 4.964, 7.299], [6.83, 2.683, 9.516], [6.091, 3.696, 11.924], [5.858, 7.095, 9.738], [0.224, 9.252, 5.523], [7.374, 7.724, 9.698], [6.677, 8.81, 7.438], [4.807, 1.598, 10.939], [1.114, 0.074, 5.975], [10.056, 5.0, 5.667], [2.691, 8.866, 8.228], [0.391, 0.531, 7.344], [4.043, 4.705, 14.757], [6.648, 5.242, 11.983], [0.072, 7.45, 7.643], [1.223, 1.496, 5.194], [0.018, 6.303, 9.907], [2.352, 1.842, 11.597], [8.544, 4.627, 5.163], [3.179, 8.741, 9.753], [0.797, 4.043, 5.187], [0.615, 3.665, 11.804], [3.434, 2.932, 5.478], [6.865, 10.217, 9.728], [5.918, 7.465, 6.956], [4.088, 4.281, 7.577], [10.306, 6.548, 5.185], [0.443, 0.129, 12.281], [8.363, 1.619, 7.529], [0.286, 5.98, 8.323], [2.688, 3.734, 9.844], [2.669, 10.062, 6.029], [2.352, 9.507, 16.9], [9.507, 0.617, 8.151], [7.537, 9.067, 8.784], [5.611, 6.534, 8.248], [2.092, 7.518, 6.015], [8.942, 9.605, 8.256], [4.738, 3.371, 6.381], [7.184, 1.329, 11.78], [9.868, 0.93, 9.75], [7.131, 2.637, 7.918], [1.788, 3.089, 7.441], [3.058, 4.288, 12.366], [5.706, 2.26, 7.151], [6.842, 6.506, 6.019], [5.65, 6.085, 10.942], [3.064, 10.214, 10.298], [2.129, 3.417, 11.335], [2.85, 3.99, 13.965], [7.75, 2.976, 16.685], [5.214, 2.653, 16.331], [2.327, 7.63, 10.601], [6.369, 9.315, 12.32], [0.255, 9.015, 10.146], [3.522, 0.739, 11.478], [0.673, 7.577, 10.749], [1.808, 2.898, 5.803], [3.081, 8.616, 6.663], [6.941, 0.495, 15.265], [2.244, 8.907, 23.833], [2.013, 7.763, 19.868], [5.745, 8.905, 23.829], [2.315, 10.336, 20.169], [0.707, 5.973, 19.582], [6.916, 0.898, 18.274], [3.995, 2.507, 23.395], [9.308, 10.022, 20.148], [6.001, 2.754, 18.114], [2.666, 7.364, 13.977], [5.119, 9.044, 15.097], [3.998, 3.977, 22.004], [7.497, 3.976, 22.013], [7.387, 5.759, 19.45], [2.253, 6.464, 23.778], [4.105, 3.13, 18.941], [0.494, 3.98, 22.016], [7.494, 2.503, 23.4], [3.804, 9.547, 17.741], [7.314, 7.752, 18.775], [9.244, 6.463, 23.784], [4.078, 5.27, 18.911], [0.616, 9.248, 19.557], [1.152, 10.032, 17.852], [4.58, 7.31, 18.714], [2.544, 5.532, 17.626], [2.248, 3.656, 23.825], [7.499, 1.25, 21.814], [8.926, 7.569, 17.046], [4.003, 6.505, 21.819], [0.487, 1.254, 21.818], [5.869, 4.928, 17.832], [5.747, 5.094, 22.301], [0.492, 9.225, 22.019], [7.498, 6.503, 21.822], [9.617, 0.239, 15.014], [3.993, 9.225, 22.012], [9.243, 3.654, 23.833], [9.172, 3.639, 18.038], [8.459, 0.975, 16.548], [3.996, 7.756, 23.406], [3.829, 8.818, 19.788], [0.494, 7.758, 23.413], [9.245, 5.095, 22.309], [5.627, 9.756, 20.12], [5.746, 1.211, 23.765], [7.495, 7.755, 23.409], [3.994, 1.25, 21.813], [8.513, 9.577, 17.442], [7.497, 9.222, 22.015], [5.746, 6.461, 23.779], [5.397, 8.109, 16.84], [0.493, 2.507, 23.403], [7.626, 3.609, 19.239], [5.746, 10.339, 22.296], [0.497, 6.506, 21.827], [9.243, 8.906, 23.837], [2.243, 10.342, 22.302], [5.742, 3.653, 23.826], [7.506, 9.758, 19.304], [10.322, 7.577, 18.617], [8.608, 5.608, 17.542], [0.529, 4.092, 18.764], [2.243, 1.215, 23.77], [9.243, 10.343, 22.303], [2.691, 6.173, 15.718], [2.248, 5.096, 22.303], [9.295, 5.464, 20.175], [9.241, 1.212, 23.776], [3.754, 10.373, 12.812], [5.666, 5.276, 20.272], [6.311, 4.729, 15.495], [1.998, 7.995, 16.428], [2.402, 4.955, 20.218], [1.552, 4.824, 14.585], [4.579, 7.837, 13.022], [2.415, 10.406, 15.57], [8.163, 5.32, 11.586], [9.308, 3.54, 14.242], [9.89, 1.828, 17.725], [9.907, 5.297, 13.017], [4.637, 6.6, 16.019], [1.996, 2.54, 19.711], [7.144, 7.546, 16.043], [4.517, 0.894, 14.935], [2.674, 2.431, 14.271], [7.774, 9.197, 14.297], [0.981, 8.945, 14.113], [0.275, 7.474, 12.287], [0.299, 2.006, 13.83], [9.715, 7.734, 15.229]]}, "structure_after_r2SCAN": {"cell_angstrom": [10.5, 10.5, 29.0], "elements": "O Si O Si O O Si Si O Si O Si O O O O Si O O O O Si Si O O O Si O O O O O Si O O O O Si O O O O Si O O Si Si Si O O O Si O O Si O O O O O O Si Si O O O O O Si Si Si Si O O O O O Hf O Hf O Hf O O O O Hf O O O Hf O O O Hf Hf O O O O O Hf O O O Hf O O O O O Hf Hf Hf Hf Hf Hf O O Hf O O O O Hf Hf O Hf O O Hf O Hf O O O O Hf Hf Hf O O O O Nd O O O Nd O O O O Nd O Nd O Nd O Nd Nd O Nd O", "tags": "11000111100000111010100001100110101010001001010000001100100111111111110012121112111122121221121111122122122212211212212221221212222211112212121111111111111111111111", "positions_angstrom": [[8.75, 9.773, 11.521], [6.265, 2.407, 10.999], [5.775, 4.204, 5.424], [0.482, 7.724, 6.067], [7.397, 4.171, 7.434], [4.739, 8.187, 10.034], [7.211, 10.232, 11.31], [10.198, 10.344, 10.95], [6.175, 6.025, 13.42], [7.151, 4.893, 5.987], [1.87, 5.605, 8.302], [2.647, 4.184, 8.313], [4.549, 8.046, 6.325], [10.038, 4.964, 7.299], [6.886, 2.699, 9.524], [6.263, 3.71, 11.976], [5.905, 7.078, 9.728], [0.224, 9.252, 5.523], [7.412, 7.71, 9.674], [6.677, 8.81, 7.438], [4.802, 1.744, 10.883], [1.114, 0.074, 5.975], [10.056, 5.0, 5.667], [2.691, 8.866, 8.228], [0.391, 0.531, 7.344], [4.073, 4.489, 14.766], [6.711, 5.296, 12.067], [0.072, 7.45, 7.643], [1.223, 1.496, 5.194], [0.022, 6.327, 9.897], [2.322, 1.781, 11.458], [8.544, 4.627, 5.163], [3.215, 8.729, 9.732], [0.797, 4.043, 5.187], [0.622, 3.658, 11.925], [3.434, 2.932, 5.478], [6.855, 10.218, 9.715], [5.918, 7.465, 6.956], [4.088, 4.281, 7.577], [10.306, 6.548, 5.185], [0.481, 0.163, 12.308], [8.363, 1.619, 7.529], [0.286, 5.98, 8.323], [2.617, 3.774, 9.858], [2.669, 10.062, 6.029], [2.462, 9.401, 16.766], [9.507, 0.617, 8.151], [7.537, 9.067, 8.784], [5.611, 6.534, 8.248], [2.092, 7.518, 6.015], [8.942, 9.605, 8.256], [4.738, 3.371, 6.381], [7.136, 1.284, 11.8], [9.882, 0.944, 9.744], [7.131, 2.637, 7.918], [1.788, 3.089, 7.441], [3.119, 4.136, 12.378], [5.706, 2.26, 7.151], [6.842, 6.506, 6.019], [5.762, 6.026, 10.912], [3.184, 10.236, 10.221], [2.101, 3.37, 11.344], [2.871, 3.821, 13.968], [7.735, 2.671, 16.374], [5.295, 2.388, 16.174], [2.354, 7.647, 10.609], [6.421, 9.175, 12.214], [0.315, 9.057, 10.156], [3.573, 0.782, 11.386], [0.688, 7.592, 10.728], [1.808, 2.898, 5.803], [3.081, 8.616, 6.663], [6.923, 0.114, 15.142], [2.611, 8.791, 23.602], [2.376, 7.578, 19.64], [6.111, 8.789, 23.597], [2.662, 10.169, 19.968], [1.092, 5.716, 19.161], [7.202, 0.685, 18.1], [4.362, 2.391, 23.164], [9.657, 9.886, 19.952], [6.272, 2.55, 17.902], [2.706, 7.235, 13.885], [5.103, 8.772, 14.819], [4.364, 3.861, 21.773], [7.863, 3.86, 21.782], [7.839, 5.466, 19.206], [2.62, 6.348, 23.546], [4.352, 3.014, 18.713], [0.861, 3.864, 21.785], [7.86, 2.387, 23.168], [3.974, 9.368, 17.498], [7.802, 7.52, 18.688], [9.61, 6.347, 23.553], [4.418, 5.138, 18.698], [0.937, 9.012, 19.42], [1.364, 10.016, 17.775], [4.958, 7.179, 18.551], [2.591, 5.567, 17.596], [2.615, 3.539, 23.593], [7.865, 1.134, 21.582], [9.193, 7.445, 16.868], [4.369, 6.389, 21.587], [0.854, 1.138, 21.587], [6.122, 4.69, 17.573], [6.114, 4.978, 22.07], [0.859, 9.109, 21.788], [7.864, 6.387, 21.591], [9.545, -0.131, 14.671], [4.36, 9.109, 21.781], [9.609, 3.538, 23.601], [9.496, 3.507, 17.208], [8.448, 0.661, 16.285], [4.362, 7.64, 23.174], [4.143, 8.661, 19.624], [0.861, 7.642, 23.181], [9.611, 4.979, 22.077], [5.96, 9.587, 19.9], [6.112, 1.095, 23.534], [7.861, 7.639, 23.178], [4.36, 1.134, 21.582], [8.879, 9.432, 17.318], [7.863, 9.106, 21.783], [6.113, 6.345, 23.547], [5.494, 7.989, 16.613], [0.86, 2.391, 23.172], [8.142, 3.422, 18.725], [6.112, 10.223, 22.064], [0.863, 6.39, 21.596], [9.609, 8.79, 23.606], [2.61, 10.226, 22.07], [6.109, 3.537, 23.594], [7.853, 9.517, 19.165], [10.658, 7.412, 18.374], [8.931, 5.476, 17.218], [0.719, 3.728, 18.411], [2.609, 1.099, 23.538], [9.61, 10.226, 22.071], [2.784, 6.116, 15.608], [2.614, 4.98, 22.071], [9.692, 5.319, 19.954], [9.607, 1.096, 23.544], [3.898, 10.396, 12.687], [6.04, 5.058, 20.005], [6.293, 4.465, 15.316], [2.003, 7.924, 16.288], [2.708, 4.743, 19.988], [1.62, 4.724, 14.587], [4.556, 7.789, 12.806], [2.485, 10.278, 15.414], [8.264, 5.478, 11.898], [9.476, 3.748, 14.68], [10.199, 1.8, 16.46], [10.095, 5.323, 13.183], [4.733, 6.359, 16.045], [2.293, 2.406, 19.53], [7.318, 7.535, 15.971], [4.557, 0.666, 14.83], [2.627, 2.265, 14.239], [7.818, 8.825, 14.066], [0.986, 8.888, 14.047], [0.303, 7.458, 12.264], [0.278, 1.937, 14.09], [9.831, 7.458, 14.948]]}, "notes_on_the_results": {"known_limit": "Where our DFT code holds a lanthanide's 4f shell in the core, it uses pslibrary's PAW files with an added f projector. That projector was set by agreement with VASP, so a repeat in VASP isn't wholly independent. "}, "run_times": ["melt and quench of 2 cells with the learned potential PET-MAD, 64 runs (164 atoms): 2,869 to 5,592 s each on 4 vCPUs (AMD EPYC, Intel Xeon).", "r²SCAN relaxation in our DFT code, 127 runs (164 atoms): 146 to 1,504 s each on 16 vCPUs (AMD EPYC, Intel Xeon).", "HSE06 single point in our DFT code, 4 runs (164 atoms): 504 to 680 s each on 16 vCPUs (AMD EPYC, Intel Xeon)."]}